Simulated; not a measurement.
{"formula": "C", "crystal": "diamond", "space_group": "Fd-3m", "property": "how much a point defect lowers the lattice thermal conductivity", "of": {"defect": "F on C's site", "site": "8a (0.125, 0.125, 0.125)", "charge": 2, "unpaired_electrons": 1, "guest's_distance_from_that_site_in_r²SCAN_Å": 0.25, "masses_amu": {"F": 19.0, "C": 12.0}, "1e20_per_cm3_as_percent_of_the_atoms": 0.056}, "series": ["Defects on C's site in diamond, at a charge of +2, as scatterers of heat", "F on C's site in diamond, at each charge, as a scatterer of heat", "F on C's site in different crystals, at a charge of +2, as a scatterer of heat"], "method": {"programs": "VASP 6.6.1 for the forces, phono3py 4.13 for three-phonon scattering and the Boltzmann equation, FourPhonon 1.3 for four-phonon scattering, and our own scripts for the sum over the three lowest branches, isotope scattering (by Tamura's formula), relaxations, force constants and T-matrix", "steps": ["The defect's spin and starting structure were taken from a separate search of ours in VASP, among several structures.", "It was relaxed in r²SCAN in supercells of 64 and 216 sites, and from r²SCAN's structure in HSE06 and in PBEsol in 64, each at that method's own lattice constants, in a uniform background charge, with its spin held. Since one k-point can distort a defect in the small supercell, r²SCAN relaxed it there with 4 symmetric ones, and the force that one alone then leaves was taken out of the other two methods' first relaxations. Its distances and stretching constants are given for the large supercell in r²SCAN, and for the small one in the other two. ", "In each of those, force constants were calculated for the guest and its first neighbours, and for any far-moved or spin-bearing atoms and their neighbours, by moves of ±0.02 Å, with symmetry used for equivalent atoms. In r²SCAN's small supercell that was done for the nearest 17 atoms, out to about the second neighbours, and every method takes the outer ones' part from there. HSE06 and PBEsol take the change from the small supercell to the large one from r²SCAN. Further out, to about 7 Å, the change in the force constants comes from the defect's strain and the pure crystal's third-order constants.", "Each phonon's rate of scattering is the T-matrix's, which holds to all orders for one defect in an endless crystal (after Mingo and others, 2010). It's averaged over the defect's orientations, multiplied by the concentration, and added to the phonon's other rates. A rate that is given for a frequency is a weighted mean over the phonons within about 12% of it, each scaled to it as the fourth power (or within about 20% and as the square, for the pure crystal's). So near a sharp resonance it can be far from the rate at that very frequency. Mass and bonds interfere, so their separate parts don't add up to the whole. A resonance here is a frequency at which one scattering channel's phase shift rises through an odd multiple of π/2, where that channel scatters as strongly as it can. It may be sharp or very broad, and is counted only if the shift goes on by at least 0.1π before it falls back. The shifts are found with the crystal's spectrum smoothed over about 0.2% of its highest frequency, so a resonance that needs a sharper feature of that spectrum, such as a flat band's edge, isn't counted. In 200 tests on coarser grids of frequencies and wavevectors, 96% gave the same result within 3%. In the others the lowest resonance moved by up to 60%, or was found on only one grid.", "The pure crystal was relaxed in each method, at 0 K and with no thermal expansion. HSE06's was relaxed in r²SCAN with the hybrid's change in the forces and stress added, as found in a supercell of 64 atoms.", "Its harmonic force constants come from moving each atom by ±0.02 Å, in r²SCAN in a supercell of 216 atoms. HSE06's and PBEsol's are those, plus the method's own difference from r²SCAN in 64 atoms. Each supercell has one k-point, away from Γ, and a cutoff of 420 eV.", "Its third- and fourth-order constants were fitted to the forces in small, randomly shaken supercells, in r²SCAN and in PBEsol. HSE06 has no fit of its own. It takes r²SCAN's, with the third order multiplied by 1.06, the ratio of the two methods' cubic forces in one shaken supercell.", "The conductivity is the lattice's alone, with three-phonon, four-phonon and natural isotope scattering, and is a mean over directions unless one is named. Relaxation times were summed over a mesh of 29,791 wavevectors, except in the three lowest branches, which our own script summed over 6,000 distinct ones that crowd towards Γ. There the three- and four-phonon rates are interpolated, with the three-phonon ones near Γ calculated on meshes two and four times as fine. For longer waves than were calculated, both are taken to fall as the square of the frequency. What the full solution of the Boltzmann equation adds to the relaxation times' result was taken from a mesh of 9,261 wavevectors, and the tunnelling between branches was added."], "known_error": "This method missed our pass mark against measurements at 300 K. For 11 impurities that give few free carriers, r²SCAN's added thermal resistivity is typically off by a factor of 1.6, either way, where the mark was 1.5. The worst three are off by 2.5 to 3, and the conductivity itself typically by 22%. Of 21 pairs of their samples that differ clearly, 15 are in the right order. A twelfth impurity gave no result. It's much worse for dopants that give free carriers. For five in Si, 3C-SiC and GaN, the measured added resistivity is typically four times r²SCAN's, and can be far more, probably because the carriers' own scattering is left out. So these values aren't those of a crystal with that many free carriers. The change in the force constants is cut off beyond the nearest atoms, in every method alike. Against r²SCAN's own forces for a frozen sound wave, on ten dopants, that put the bonds' part of the scattering off by about 10% in the middle of the acoustic band, and by a typical factor of 1.5 (2.7 at worst) at the lowest frequencies tested, either way. Against published calculations of 12 defects, r²SCAN's added resistivity is within 40% for nine. For three shallow dopants it's about two to four times smaller than theirs, which we haven't explained."}, "results": {"r²SCAN": {"mean_conductivity_at_300_K_without_free_carriers_W_per_m_K": {"pure": 2250, "1e17 per cm³": 2230, "1e18 per cm³": 2100, "1e19 per cm³": 1480, "1e20 per cm³": 585, "1e21 per cm³": 207}, "defects_per_cm3_that_lower_it_by": {"a tenth": 1.6e+18, "half": 2.2e+19}, "with_1e20_defects_per_cm3": {"fall_at_300_K_percent": 74, "added_thermal_resistivity_at_300_K_m_K_per_kW": 1.3, "conductivity_at_300_K_with_part_of_the_scattering_W_per_m_K": {"the change of mass alone": 1530, "the change of the bonds alone": 607}, "other_conductivities_W_per_m_K": {"at 200 K": {"pure": 4770, "with_defects": 1130}, "at 400 K": {"pure": 1540, "with_defects": 474}, "at 600 K": {"pure": 964, "with_defects": 400}, "with boundaries that limit free paths to 20 nm, at 300 K": {"pure": 77.9, "with_defects": 60.9}, "with boundaries that limit free paths to 100 nm, at 300 K": {"pure": 314, "with_defects": 158}, "with boundaries that limit free paths to 1000 nm, at 300 K": {"pure": 1220, "with_defects": 308}}, "below_which_half_of_the_heat_is_carried_by_relaxation_times_at_300_K": {"frequency_THz": {"pure": 14}, "free_path_nm": {"pure": 500}}, "mean_scattering_rates_of_phonons_at_300_K_per_ns": {"4 THz": {"by_the_defects": 0.66, "by_their_mass_alone": 0.015, "by_their_bonds_alone": 0.59, "in_the_pure_crystal": 4.3}, "6 THz": {"by_the_defects": 4.6, "by_their_mass_alone": 0.082, "by_their_bonds_alone": 3.5, "in_the_pure_crystal": 8.7}, "8 THz": {"by_the_defects": 55, "by_their_mass_alone": 0.3, "by_their_bonds_alone": 15, "in_the_pure_crystal": 13}, "12 THz": {"by_the_defects": 68, "by_their_mass_alone": 2.3, "by_their_bonds_alone": 280, "in_the_pure_crystal": 19}, "16 THz": {"by_the_defects": 140, "by_their_mass_alone": 16, "by_their_bonds_alone": 140, "in_the_pure_crystal": 21}, "24 THz": {"by_the_defects": 120, "by_their_mass_alone": 26, "by_their_bonds_alone": 130, "in_the_pure_crystal": 40}}}, "lowest_resonance": {"frequency_THz": 9.2}, "the_guest's_neighbours": [{"to": "1 C", "distance_Å": 1.5, "stretching_constant_eV_per_Å2": 0.3}, {"to": "3 C", "distance_Å": 1.94, "stretching_constant_eV_per_Å2": 0.4}], "C's_neighbours_in_the_pure_crystal": [{"to": "4 C", "distance_Å": 1.54, "stretching_constant_eV_per_Å2": 13.8}], "principal_stiffnesses_against_moving_that_atom_alone_eV_per_Å2": {"F": [8.8, 8.8, 11.5], "C in the pure crystal": [46.2, 46.2, 46.2]}}, "HSE06": {"mean_conductivity_at_300_K_without_free_carriers_W_per_m_K": {"pure": 2510, "1e17 per cm³": 2490, "1e18 per cm³": 2330, "1e19 per cm³": 1570, "1e20 per cm³": 594, "1e21 per cm³": 205}, "defects_per_cm3_that_lower_it_by": {"a tenth": 1.4e+18, "half": 1.9e+19}, "with_1e20_defects_per_cm3": {"fall_at_300_K_percent": 76, "added_thermal_resistivity_at_300_K_m_K_per_kW": 1.3, "conductivity_at_300_K_with_part_of_the_scattering_W_per_m_K": {"the change of mass alone": 1730, "the change of the bonds alone": 623}, "other_conductivities_W_per_m_K": {"at 200 K": {"pure": 5440, "with_defects": 1120}, "at 400 K": {"pure": 1700, "with_defects": 487}, "at 600 K": {"pure": 1060, "with_defects": 421}, "with boundaries that limit free paths to 20 nm, at 300 K": {"pure": 79.3, "with_defects": 61.8}, "with boundaries that limit free paths to 100 nm, at 300 K": {"pure": 323, "with_defects": 158}, "with boundaries that limit free paths to 1000 nm, at 300 K": {"pure": 1300, "with_defects": 295}}, "below_which_half_of_the_heat_is_carried_by_relaxation_times_at_300_K": {"frequency_THz": {"pure": 14}, "free_path_nm": {"pure": 580}}, "mean_scattering_rates_of_phonons_at_300_K_per_ns": {"4 THz": {"by_the_defects": 0.84, "by_their_mass_alone": 0.014, "by_their_bonds_alone": 0.74, "in_the_pure_crystal": 3.3}, "6 THz": {"by_the_defects": 7.1, "by_their_mass_alone": 0.078, "by_their_bonds_alone": 4.7, "in_the_pure_crystal": 6.9}, "8 THz": {"by_the_defects": 250, "by_their_mass_alone": 0.28, "by_their_bonds_alone": 25, "in_the_pure_crystal": 11}, "12 THz": {"by_the_defects": 140, "by_their_mass_alone": 2.2, "by_their_bonds_alone": 160, "in_the_pure_crystal": 17}, "16 THz": {"by_the_defects": 140, "by_their_mass_alone": 15, "by_their_bonds_alone": 160, "in_the_pure_crystal": 19}, "24 THz": {"by_the_defects": 120, "by_their_mass_alone": 25, "by_their_bonds_alone": 120, "in_the_pure_crystal": 38}}}, "lowest_resonance": {"frequency_THz": 8.4}, "the_guest's_neighbours": [{"to": "1 C"}, {"to": "3 C", "stretching_constant_eV_per_Å2": -0.6}], "C's_neighbours_in_the_pure_crystal": [{"to": "4 C", "distance_Å": 1.53, "stretching_constant_eV_per_Å2": 15.6}], "principal_stiffnesses_against_moving_that_atom_alone_eV_per_Å2": {"F": [8.1, 8.1, 15.4], "C in the pure crystal": [48.9, 48.9, 48.9]}}, "PBEsol": {"mean_conductivity_at_300_K_without_free_carriers_W_per_m_K": {"pure": 2220, "1e17 per cm³": 2210, "1e18 per cm³": 2090, "1e19 per cm³": 1490, "1e20 per cm³": 593, "1e21 per cm³": 208}, "defects_per_cm3_that_lower_it_by": {"a tenth": 1.8e+18, "half": 2.4e+19}, "with_1e20_defects_per_cm3": {"fall_at_300_K_percent": 73, "conductivity_at_300_K_with_part_of_the_scattering_W_per_m_K": {"the change of mass alone": 1540, "the change of the bonds alone": 626}, "other_conductivities_W_per_m_K": {"at 200 K": {"pure": 4770, "with_defects": 1140}, "at 400 K": {"pure": 1510, "with_defects": 483}, "at 600 K": {"pure": 934, "with_defects": 405}, "with boundaries that limit free paths to 20 nm, at 300 K": {"pure": 79.5, "with_defects": 62.5}, "with boundaries that limit free paths to 100 nm, at 300 K": {"pure": 319, "with_defects": 163}, "with boundaries that limit free paths to 1000 nm, at 300 K": {"pure": 1210, "with_defects": 316}}, "below_which_half_of_the_heat_is_carried_by_relaxation_times_at_300_K": {"frequency_THz": {"pure": 14}, "free_path_nm": {"pure": 490}}, "mean_scattering_rates_of_phonons_at_300_K_per_ns": {"4 THz": {"by_the_defects": 0.65, "by_their_mass_alone": 0.016, "by_their_bonds_alone": 0.58, "in_the_pure_crystal": 4.1}, "6 THz": {"by_the_defects": 5.6, "by_their_mass_alone": 0.088, "by_their_bonds_alone": 3.4, "in_the_pure_crystal": 8.2}, "8 THz": {"by_the_defects": 97, "by_their_mass_alone": 0.32, "by_their_bonds_alone": 21, "in_the_pure_crystal": 13}, "12 THz": {"by_the_defects": 55, "by_their_mass_alone": 2.6, "by_their_bonds_alone": 150, "in_the_pure_crystal": 19}, "16 THz": {"by_the_defects": 160, "by_their_mass_alone": 17, "by_their_bonds_alone": 160, "in_the_pure_crystal": 22}, "24 THz": {"by_the_defects": 110, "by_their_mass_alone": 24, "by_their_bonds_alone": 110, "in_the_pure_crystal": 42}}}, "lowest_resonance": {"frequency_THz": 7.2}, "the_guest's_neighbours": [{"to": "1 C"}, {"to": "3 C"}], "C's_neighbours_in_the_pure_crystal": [{"to": "4 C", "distance_Å": 1.54, "stretching_constant_eV_per_Å2": 14.2}], "principal_stiffnesses_against_moving_that_atom_alone_eV_per_Å2": {"F": [6.7, 8.1, 8.1], "C in the pure crystal": [45.1, 45.1, 45.1]}}}, "structure": {"host": {"cell_in_Å": {"r²SCAN": {"a": 3.561}, "HSE06": {"a": 3.543}, "PBEsol": {"a": 3.555}}, "sites_in_r²SCAN": [["C", "8a", 0.125, 0.125, 0.125]], "origin_choice": 2, "starting_structure": "a measured one from the Crystallography Open Database"}, "the_guest's_place_in_r²SCAN_as_fractions_of_the_cell": [0.165, 0.085, 0.165], "nearby_atoms_in_r²SCAN_in_Å_from_the_guest_with_x_along_a_and_y_in_the_plane_of_a_and_b": [["F", 0.0, 0.0, 0.0], ["C", 0.87, -0.87, 0.87], ["C", 0.92, 1.21, -1.21], ["C", -1.21, 1.21, 0.92], ["C", -1.21, -0.92, -1.21], ["C", -0.14, -1.66, 1.66], ["C", 1.66, -1.66, -0.14], ["C", 1.66, 0.14, 1.66], ["C", -0.15, 1.93, 1.65], ["C", -0.15, -1.65, -1.93], ["C", -1.93, -1.65, -0.15], ["C", -1.93, 0.15, 1.65], ["C", 1.65, 1.93, -0.15], ["C", 1.65, 0.15, -1.93], ["C", -0.14, 1.93, -1.93], ["C", -1.93, 0.14, -1.93], ["C", -1.93, 1.93, -0.14]]}, "notes": {"on all the methods": ["These values are for this defect alone, spread at random, with no clusters or precipitates. The higher concentrations may be far more than the crystal can dissolve.", "A charged defect comes with free carriers or with other defects that balance its charge, and their own scattering is left out, as is any heat that carriers conduct. For a shallow dopant, the free carriers can scatter more than the dopant does.", "Scattering by the defect's spin, or by its hopping between equivalent distortions, is left out.", "Spin–orbit coupling is left out.", "In r²SCAN, the added resistivity at 1e20 per cm³ changes by 0.94% without the finest mesh of wavevectors, by relaxation times, and by 1.2% if the second neighbours' own force constants come from the strain alone.", "In the small supercell, one k-point leaves a force of up to 0.64 eV/Å in r²SCAN on the structure that was relaxed with several. So the defect feels its periodic images strongly there, and the other methods' differences from r²SCAN are less sure.", "The pure crystal's own force constants and scattering rates were calculated once beforehand, in 65 core-hours, which the runs below leave out.", "VASP prints its BRMIX warning once in a charged cell's first, rough run, since that starts from neutral atoms' density. That one is harmless."], "on r²SCAN": ["Left free, it lost some of the symmetry of r²SCAN's structure in the small supercell, but gained only 4 meV by that. The single k-point lacks that symmetry too and is the likely cause, so it was relaxed again with the symmetry held, and that is the structure used."], "on HSE06": ["Left free, it lost some of the symmetry of r²SCAN's structure in the small supercell, but gained under 1 meV by that. The single k-point lacks that symmetry too and is the likely cause, so it was relaxed again with the symmetry held, and that is the structure used."], "on PBEsol": ["Relaxed with one k-point, it left r²SCAN's structure. So it was relaxed again with 4 symmetric ones, from both structures. The lower result is used, or that from r²SCAN's if they lie within 3 meV. That structure lies within 0.05 Å of r²SCAN's."]}, "run_times": ["r²SCAN relaxation in VASP, 3 runs (64 to 216 atoms): 306 to 1,114 s each on 32 vCPUs (AMD EPYC).", "r²SCAN relaxation in VASP (64 atoms): 47 s on 16 vCPUs (Intel Xeon).", "r²SCAN force constants in VASP (64 atoms): 629 s on 16 vCPUs (Intel Xeon).", "the change in the force constants, and the supercell's stability, 12 runs: 2 to 3 s each on 4 vCPUs (AMD EPYC, Intel Xeon).", "r²SCAN force constants in VASP, 5 runs (216 atoms): 604 to 1,412 s each on 32 vCPUs (AMD EPYC, Intel Xeon).", "the change in the force constants, matched between the supercells, 3 runs: 2 to 3 s each on 4 vCPUs (AMD EPYC).", "the T-matrix, and the Boltzmann equation in phono3py, 3 runs: 332 to 374 s each on 16 vCPUs (AMD EPYC, Intel Xeon).", "the scattering's phase shifts, for any resonances, 3 runs: 94 to 105 s each on 16 vCPUs (AMD EPYC).", "HSE06 relaxation in VASP, 2 runs (64 atoms): 228 to 322 s each on 16 vCPUs (AMD EPYC, Intel Xeon).", "HSE06 single point, with the orbitals' phases, in VASP (64 atoms): 189 s on 16 vCPUs (AMD EPYC).", "HSE06 force constants in VASP (64 atoms): 2,617 s on 16 vCPUs (AMD EPYC).", "PBEsol relaxation in VASP, 3 runs (64 atoms): 21 to 179 s each on 16 vCPUs (AMD EPYC, Intel Xeon).", "PBEsol force constants in VASP, 2 runs (64 atoms): 201 to 422 s each on 16 vCPUs (AMD EPYC).", "PBEsol relaxation in VASP, 2 runs (64 atoms): 132 to 167 s each on 32 vCPUs (AMD EPYC)."]}